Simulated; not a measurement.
{"formula": "C8H7BrO3", "space_group": "C2/c", "property": "orbital make-up of the electronic states", "method": {"name": "r²SCAN+rVV10, with Löwdin's projections of the states", "program": "our DFT code", "known_error": "In our tests on 61 crystals, our DFT code and VASP agreed within 0.05 eV on a centre and 1 point on a share nine times in ten, but another choice of orbitals often changes a share by 10 to 60% of itself, and typically moves a centre by 0.1 eV, or by 0.3 for an early metal's d and 0.7 for a metal's p."}, "notes": ["Our DFT code projects the states on free atoms' orbitals, made orthogonal by Löwdin's method, and our own script averages over energy, so counts and shares are approximate.", "A shell's centre is the mean energy of the middle 80% of its filled states, over all its element's atoms, and its marks are the means around their 10% and 90% points. Its count includes its share of the bonds, so a formally empty shell has one too.", "Energies are from the valence-band top, and states are counted down to −12 eV. A shell may have gaps between its marks, so its centre is a mean and needn't be a level. Weight in a distant band can pull a mark far out, and the centre too.", "The shares of the highest filled and the lowest empty state are means over any states that are degenerate with them. Those within 0.3 eV can differ, since a flatter band nearby can outweigh that state.", "The rest of the states lies in shells that aren't named, such as most elements' outer s, or in no orbital, as between the atoms.", "These states are calculated without spin–orbit coupling, which would split Br 4p.", "The remaining notes are on the crystal's structure and ground state.", "In a crystal of molecules, the gap in r²SCAN+rVV10 was typically 35 to 45% narrower than by G₀W₀ in our tests."], "caution": "Some of these results are doubtful; see the notes after them.", "values": {"filled_shells": {"C 2p": {"electrons_per_atom": 2.6, "centre_eV": -5.35, "lower_mark_eV": -9.6, "upper_mark_eV": -1.3}, "H 1s": {"electrons_per_atom": 0.6, "centre_eV": -6.06, "lower_mark_eV": -10.2, "upper_mark_eV": -3.3}, "O 2p": {"electrons_per_atom": 4.5, "centre_eV": -4.7, "lower_mark_eV": -8.6, "upper_mark_eV": -1.7}, "Br 4p": {"electrons_per_atom": 5.0, "centre_eV": -2.4, "lower_mark_eV": -5.5, "upper_mark_eV": -0.9}}, "shares_within_0.3_eV_of_the_valence_band_top_percent": {"C 2p": 58, "Br 4p": 22, "O 2p": 19, "the rest": 1}, "shares_within_0.3_eV_of_the_conduction_band_bottom_percent": {"C 2p": 76, "O 2p": 19, "H 1s": 1, "the rest": 4}, "shares_of_the_highest_filled_state_percent": {"C 2p": 58, "Br 4p": 25, "O 2p": 17, "the rest": 1}, "shares_of_the_lowest_empty_state_percent": {"C 2p": 76, "O 2p": 19, "H 1s": 1, "the rest": 4}}, "structure": {"cell": {"a": 28.527, "b": 3.834, "c": 16.662, "beta": 119.65}, "sites": [["C", "8f", 0.0157, 0.1745, 0.3909], ["C", "8f", 0.0718, 0.4017, 0.1667], ["C", "8f", 0.1168, 0.3129, 0.822], ["C", "8f", 0.1174, 0.4154, 0.7417], ["C", "8f", 0.1608, 0.1438, 0.8913], ["C", "8f", 0.1633, 0.344, 0.733], ["C", "8f", 0.2064, 0.0764, 0.8833], ["C", "8f", 0.2076, 0.1755, 0.8047], ["H", "8f", 0.0042, 0.0543, 0.9159], ["H", "8f", 0.037, 0.3558, 0.4482], ["H", "8f", 0.0405, 0.104, 0.3608], ["H", "8f", 0.0817, 0.3699, 0.8285], ["H", "8f", 0.132, 0.4442, 0.1158], ["H", "8f", 0.2411, 0.0549, 0.4383], ["H", "8f", 0.243, 0.1252, 0.7984], ["O", "8f", 0.0312, 0.3418, 0.1827], ["O", "8f", 0.0705, 0.3102, 0.0948], ["O", "8f", 0.1662, 0.4364, 0.6582], ["Br", "8f", 0.1599, 0.0103, 0.4987]], "relaxed_in": "r²SCAN+rVV10", "starting_structure": "a measured one from the Crystallography Open Database"}, "ground_state": {"method": "r²SCAN+rVV10", "program": "our DFT code", "energy_above_hull_meV_per_atom": 242, "magnetic_order": "none"}, "notes_on_the_results": {"notes": ["What a shell has below the lowest energy that is counted, as in the 2s bands of N, O and F, is left out, so its count can be short. That limit may run through a band here, so the marks and centres of H 1s may depend on it.", "The remaining notes are on the crystal's structure and ground state.", "Its volume ends 7% smaller than in the measured structure from which it began. The calculation leaves out thermal and zero-point expansion."]}, "run_times": {"this_property": ["Our DFT code, r²SCAN+rVV10 single point with density of states (76 atoms, 7×7×7 k-mesh, 15×15×15 k-mesh for the density of states): 41 min on 16 vCPUs (Intel Xeon)."]}}